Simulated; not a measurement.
{"material": "amorphous Hf₀.₈Y₀.₂O₁.₃₈N₀.₃₅ on GaN", "family": "amorphous insulators on GaN and silicon carbide", "design": {"channel": "GaN", "host": "Hf", "guest": "Y", "share": 0.2, "nitrogen": 0.2}, "what": "one periodic stack of amorphous Hf₀.₈Y₀.₂O₁.₃₈N₀.₃₅ and GaN(0001), with two interfaces", "formula": "Ga120Hf32Y8H18N136O61", "method": "Quenched from the melt with the learned potential PET-MAD, and partly relaxed in r²SCAN with the channel's inner planes held. The barriers use this stack's line-up, HSE06 edges for the channel, and dielectric-dependent PBE0 edges for the vibrating glass. The channel is two mirrored halves, whose backs are capped with hydrogen and face each other across a gap.", "check_against_measurements": {"summary": "Barriers for holes were compared with 18 photoemission values from three groups, mostly of simple oxides on GaN. A change of insulator within one group's values was 0.63 eV off, against 1.03 eV for predicting no change, but among the metal oxides alone it was hardly better than predicting no change. Barriers for electrons failed the same check (1.6 eV off, no better than no change), and oxynitrides, the interface's own dipole and the other properties are unchecked.", "properties": {"barrier for holes": {"bar": "missed, with an error in a change of 0.63 eV, where 0.5 was allowed and predicting no change gives 1.03", "least_change_taken_as_resolved": "0.65 eV"}}, "failed": {"barrier for electrons": "an error in a change of 1.63 eV, against a bar of 0.50 and 1.60 for predicting no change"}}, "known_limit": "Against 12 measured cases on GaN and SiC, ten of this method's conduction edges were within about 0.8 eV, as often high as low. MgO's was about 3 eV too low, and that of an oxide of Al and Ti 1.5 eV too high. So a change in the barrier for electrons between insulators was no better than predicting none.", "caveats": ["By our own rule, a cell is partly crystallised if its cations' strongest Bragg peak is over half a perfect crystal's. Glassy ones have 0.15 to 0.4 of it, and some lie between.", "The hybrid's gaps of these glasses can miss those of real films by about 2 eV either way. Silica's is 9.9 eV against a measured 8.9 (Afanas'ev and Stesmans, 2000), and MgO's barriers on GaN are 2.3 eV for holes and 0.1 for electrons, against a measured 1.2 and 2.8 (Supardan and colleagues, 2019)."], "against_photoemission": "This very pair wasn't compared. In the check's HfO₂ on GaN, the barrier for holes is 0.31 eV above the median of 2 series of measurements (whose values span 1.3 eV). Nitrogen moves the valence edge, and this design may miss by another amount.", "quench_ps": 13.8, "partly_crystallised": false, "strongest_bragg_peak_of_the_cations": 0.312, "barriers_ev": {"electrons": 1.324, "holes": 0.284}, "r2scan_gap_at_one_k_point_ev": 2.018, "largest_force_left_ev_angstrom": 0.035, "structure_from_learned_potential": {"lattice_angstrom": [[9.567, 5.524, 0.0], [-9.567, 5.524, 0.0], [0.0, 0.0, 44.694]], "sites_fractional": [["Ga", 0.9944, 0.504, 0.6249], ["Ga", 0.1595, 0.8349, 0.6264], ["Ga", 0.9941, 0.0019, 0.6274], ["Ga", 0.1619, 0.3361, 0.6273], ["Ga", 0.3302, 0.6716, 0.6259], ["Ga", 0.3268, 0.1666, 0.6262], ["Ga", 0.4953, 0.5008, 0.6283], ["Ga", 0.6621, 0.8377, 0.6286], ["Ga", 0.4941, 0.0041, 0.6285], ["Ga", 0.6657, 0.3393, 0.6284], ["Ga", 0.8294, 0.6736, 0.6278], ["Ga", 0.8334, 0.1748, 0.6281], ["N", 0.1631, 0.6688, 0.6123], ["N", 0.3277, 0.0022, 0.6126], ["N", 0.1605, 0.1685, 0.6133], ["N", 0.33, 0.5019, 0.6139], ["N", 0.4986, 0.8381, 0.613], ["N", 0.496, 0.3352, 0.6139], ["N", 0.6601, 0.6693, 0.6143], ["N", 0.8282, 0.0037, 0.6142], ["N", 0.6648, 0.172, 0.6143], ["N", 0.8274, 0.5065, 0.6128], ["N", 0.9942, 0.8371, 0.6128], ["N", 0.9979, 0.337, 0.6124], ["Ga", 0.1665, 0.667, 0.569], ["Ga", 0.3331, 0.0002, 0.5694], ["Ga", 0.1657, 0.1666, 0.5695], ["Ga", 0.3331, 0.5, 0.5698], ["Ga", 0.5005, 0.8344, 0.5696], ["Ga", 0.4999, 0.3337, 0.5699], ["Ga", 0.6658, 0.6671, 0.5701], ["Ga", 0.8325, 0.0004, 0.57], ["Ga", 0.6664, 0.1673, 0.5702], ["Ga", 0.832, 0.5007, 0.5694], ["Ga", 0.9993, 0.8337, 0.5693], ["Ga", 0.9997, 0.3332, 0.5692], ["N", 0.0, 0.5, 0.5553], ["N", 0.1667, 0.8333, 0.5553], ["N", 0.0, 0.0, 0.5553], ["N", 0.1667, 0.3333, 0.5553], ["N", 0.3333, 0.6667, 0.5553], ["N", 0.3333, 0.1667, 0.5553], ["N", 0.5, 0.5, 0.5553], ["N", 0.6667, 0.8333, 0.5553], ["N", 0.5, 0.0, 0.5553], ["N", 0.6667, 0.3333, 0.5553], ["N", 0.8333, 0.6667, 0.5553], ["N", 0.8333, 0.1667, 0.5553], ["Ga", 0.0, 0.5, 0.5116], ["Ga", 0.1667, 0.8333, 0.5116], ["Ga", 0.0, 0.0, 0.5116], ["Ga", 0.1667, 0.3333, 0.5116], ["Ga", 0.3333, 0.6667, 0.5116], ["Ga", 0.3333, 0.1667, 0.5116], ["Ga", 0.5, 0.5, 0.5116], ["Ga", 0.6667, 0.8333, 0.5116], ["Ga", 0.5, 0.0, 0.5116], ["Ga", 0.6667, 0.3333, 0.5116], ["Ga", 0.8333, 0.6667, 0.5116], ["Ga", 0.8333, 0.1667, 0.5116], ["N", 0.1667, 0.6667, 0.4972], ["N", 0.3333, 1.0, 0.4972], ["N", 0.1667, 0.1667, 0.4972], ["N", 0.3333, 0.5, 0.4972], ["N", 0.5, 0.8333, 0.4972], ["N", 0.5, 0.3333, 0.4972], ["N", 0.6667, 0.6667, 0.4972], ["N", 0.8333, 1.0, 0.4972], ["N", 0.6667, 0.1667, 0.4972], ["N", 0.8333, 0.5, 0.4972], ["N", 0.0, 0.8333, 0.4972], ["N", 1.0, 0.3333, 0.4972], ["Ga", 0.1667, 0.6667, 0.4534], ["Ga", 0.3333, 1.0, 0.4534], ["Ga", 0.1667, 0.1667, 0.4534], ["Ga", 0.3333, 0.5, 0.4534], ["Ga", 0.5, 0.8333, 0.4534], ["Ga", 0.5, 0.3333, 0.4534], ["Ga", 0.6667, 0.6667, 0.4534], ["Ga", 0.8333, 1.0, 0.4534], ["Ga", 0.6667, 0.1667, 0.4534], ["Ga", 0.8333, 0.5, 0.4534], ["Ga", 0.0, 0.8333, 0.4534], ["Ga", 1.0, 0.3333, 0.4534], ["N", 0.0, 0.5, 0.4391], ["N", 0.1667, 0.8333, 0.4391], ["N", 0.0, 0.0, 0.4391], ["N", 0.1667, 0.3333, 0.4391], ["N", 0.3333, 0.6667, 0.4391], ["N", 0.3333, 0.1667, 0.4391], ["N", 0.5, 0.5, 0.4391], ["N", 0.6667, 0.8333, 0.4391], ["N", 0.5, 0.0, 0.4391], ["N", 0.6667, 0.3333, 0.4391], ["N", 0.8333, 0.6667, 0.4391], ["N", 0.8333, 0.1667, 0.4391], ["Ga", 0.0, 0.5, 0.3953], ["Ga", 0.1667, 0.8333, 0.3953], ["Ga", 0.0, 0.0, 0.3953], ["Ga", 0.1667, 0.3333, 0.3953], ["Ga", 0.3333, 0.6667, 0.3953], ["Ga", 0.3333, 0.1667, 0.3953], ["Ga", 0.5, 0.5, 0.3953], ["Ga", 0.6667, 0.8333, 0.3953], ["Ga", 0.5, 0.0, 0.3953], ["Ga", 0.6667, 0.3333, 0.3953], ["Ga", 0.8333, 0.6667, 0.3953], ["Ga", 0.8333, 0.1667, 0.3953], ["N", 0.1667, 0.6667, 0.381], ["N", 0.3333, 1.0, 0.381], ["N", 0.1667, 0.1667, 0.381], ["N", 0.3333, 0.5, 0.381], ["N", 0.5, 0.8333, 0.381], ["N", 0.5, 0.3333, 0.381], ["N", 0.6667, 0.6667, 0.381], ["N", 0.8333, 1.0, 0.381], ["N", 0.6667, 0.1667, 0.381], ["N", 0.8333, 0.5, 0.381], ["N", 0.0, 0.8333, 0.381], ["N", 1.0, 0.3333, 0.381], ["H", 0.3333, 1.0, 0.3582], ["H", 0.1667, 0.1667, 0.3582], ["H", 0.3333, 0.5, 0.3582], ["H", 0.5, 0.8333, 0.3582], ["H", 0.6667, 0.6667, 0.3582], ["H", 0.6667, 0.1667, 0.3582], ["H", 0.8333, 0.5, 0.3582], ["H", 0.0, 0.8333, 0.3582], ["H", 1.0, 0.3333, 0.3582], ["Ga", 0.9979, 0.4899, 0.9991], ["Ga", 0.163, 0.8212, 0.9997], ["Ga", 0.0006, 0.9906, 0.9992], ["Ga", 0.164, 0.3273, 0.0028], ["Ga", 0.3343, 0.6639, 0.0032], ["Ga", 0.3298, 0.1558, 0.997], ["Ga", 0.4953, 0.4913, 0.9983], ["Ga", 0.6684, 0.8261, 0.0018], ["Ga", 0.4993, 0.9946, 0.0013], ["Ga", 0.6626, 0.3255, 0.0002], ["Ga", 0.829, 0.6549, 0.9995], ["Ga", 0.8359, 0.1594, 0.001], ["N", 0.1636, 0.6577, 0.0147], ["N", 0.3296, 0.9896, 0.0141], ["N", 0.1654, 0.1583, 0.0136], ["N", 0.3331, 0.495, 0.0151], ["N", 0.5039, 0.8312, 0.0153], ["N", 0.4949, 0.3241, 0.0133], ["N", 0.6637, 0.6571, 0.0139], ["N", 0.8355, 0.9923, 0.0142], ["N", 0.6673, 0.1613, 0.014], ["N", 0.8298, 0.4914, 0.0141], ["N", 0.9961, 0.8233, 0.0136], ["N", 0.9978, 0.3268, 0.0158], ["Ga", 0.1656, 0.6656, 0.0582], ["Ga", 0.3325, 0.9989, 0.0578], ["Ga", 0.1669, 0.165, 0.0577], ["Ga", 0.3341, 0.4993, 0.0586], ["Ga", 0.501, 0.8337, 0.0589], ["Ga", 0.499, 0.332, 0.0573], ["Ga", 0.6662, 0.6647, 0.0579], ["Ga", 0.8343, 0.9994, 0.0582], ["Ga", 0.6671, 0.1666, 0.0581], ["Ga", 0.833, 0.499, 0.0579], ["Ga", 0.9994, 0.832, 0.0577], ["Ga", 0.9998, 0.3333, 0.0587], ["N", 0.0, 0.5, 0.0724], ["N", 0.1667, 0.8333, 0.0724], ["N", 0.0, 0.0, 0.0724], ["N", 0.1667, 0.3333, 0.0724], ["N", 0.3333, 0.6667, 0.0724], ["N", 0.3333, 0.1667, 0.0724], ["N", 0.5, 0.5, 0.0724], ["N", 0.6667, 0.8333, 0.0724], ["N", 0.5, 0.0, 0.0724], ["N", 0.6667, 0.3333, 0.0724], ["N", 0.8333, 0.6667, 0.0724], ["N", 0.8333, 0.1667, 0.0724], ["Ga", 0.0, 0.5, 0.1162], ["Ga", 0.1667, 0.8333, 0.1162], ["Ga", 0.0, 0.0, 0.1162], ["Ga", 0.1667, 0.3333, 0.1162], ["Ga", 0.3333, 0.6667, 0.1162], ["Ga", 0.3333, 0.1667, 0.1162], ["Ga", 0.5, 0.5, 0.1162], ["Ga", 0.6667, 0.8333, 0.1162], ["Ga", 0.5, 0.0, 0.1162], ["Ga", 0.6667, 0.3333, 0.1162], ["Ga", 0.8333, 0.6667, 0.1162], ["Ga", 0.8333, 0.1667, 0.1162], ["N", 0.1667, 0.6667, 0.1305], ["N", 0.3333, 1.0, 0.1305], ["N", 0.1667, 0.1667, 0.1305], ["N", 0.3333, 0.5, 0.1305], ["N", 0.5, 0.8333, 0.1305], ["N", 0.5, 0.3333, 0.1305], ["N", 0.6667, 0.6667, 0.1305], ["N", 0.8333, 1.0, 0.1305], ["N", 0.6667, 0.1667, 0.1305], ["N", 0.8333, 0.5, 0.1305], ["N", 0.0, 0.8333, 0.1305], ["N", 1.0, 0.3333, 0.1305], ["Ga", 0.1667, 0.6667, 0.1743], ["Ga", 0.3333, 1.0, 0.1743], ["Ga", 0.1667, 0.1667, 0.1743], ["Ga", 0.3333, 0.5, 0.1743], ["Ga", 0.5, 0.8333, 0.1743], ["Ga", 0.5, 0.3333, 0.1743], ["Ga", 0.6667, 0.6667, 0.1743], ["Ga", 0.8333, 1.0, 0.1743], ["Ga", 0.6667, 0.1667, 0.1743], ["Ga", 0.8333, 0.5, 0.1743], ["Ga", 0.0, 0.8333, 0.1743], ["Ga", 1.0, 0.3333, 0.1743], ["N", 0.0, 0.5, 0.1887], ["N", 0.1667, 0.8333, 0.1887], ["N", 0.0, 0.0, 0.1887], ["N", 0.1667, 0.3333, 0.1887], ["N", 0.3333, 0.6667, 0.1887], ["N", 0.3333, 0.1667, 0.1887], ["N", 0.5, 0.5, 0.1887], ["N", 0.6667, 0.8333, 0.1887], ["N", 0.5, 0.0, 0.1887], ["N", 0.6667, 0.3333, 0.1887], ["N", 0.8333, 0.6667, 0.1887], ["N", 0.8333, 0.1667, 0.1887], ["Ga", 0.0, 0.5, 0.2324], ["Ga", 0.1667, 0.8333, 0.2324], ["Ga", 0.0, 0.0, 0.2324], ["Ga", 0.1667, 0.3333, 0.2324], ["Ga", 0.3333, 0.6667, 0.2324], ["Ga", 0.3333, 0.1667, 0.2324], ["Ga", 0.5, 0.5, 0.2324], ["Ga", 0.6667, 0.8333, 0.2324], ["Ga", 0.5, 0.0, 0.2324], ["Ga", 0.6667, 0.3333, 0.2324], ["Ga", 0.8333, 0.6667, 0.2324], ["Ga", 0.8333, 0.1667, 0.2324], ["N", 0.1667, 0.6667, 0.2468], ["N", 0.3333, 1.0, 0.2468], ["N", 0.1667, 0.1667, 0.2468], ["N", 0.3333, 0.5, 0.2468], ["N", 0.5, 0.8333, 0.2468], ["N", 0.5, 0.3333, 0.2468], ["N", 0.6667, 0.6667, 0.2468], ["N", 0.8333, 1.0, 0.2468], ["N", 0.6667, 0.1667, 0.2468], ["N", 0.8333, 0.5, 0.2468], ["N", 0.0, 0.8333, 0.2468], ["N", 1.0, 0.3333, 0.2468], ["H", 0.3333, 1.0, 0.2696], ["H", 0.1667, 0.1667, 0.2696], ["H", 0.3333, 0.5, 0.2696], ["H", 0.5, 0.8333, 0.2696], ["H", 0.6667, 0.6667, 0.2696], ["H", 0.6667, 0.1667, 0.2696], ["H", 0.8333, 0.5, 0.2696], ["H", 0.0, 0.8333, 0.2696], ["H", 1.0, 0.3333, 0.2696], ["O", 0.36, 0.555, 0.7292], ["Hf", 0.7881, 0.8664, 0.8171], ["O", 0.8466, 0.1919, 0.67], ["O", 0.1417, 0.3245, 0.6693], ["O", 0.1348, 0.6333, 0.8989], ["N", 0.5052, 0.2994, 0.8999], ["O", 0.4981, 0.4758, 0.7766], ["Hf", 0.8236, 0.8064, 0.9294], ["N", 0.0795, 0.0088, 0.7285], ["Hf", 0.4803, 0.6592, 0.6935], ["N", 0.0538, 0.6267, 0.7715], ["N", 0.4831, 0.4836, 0.9557], ["Hf", 0.6299, 0.4774, 0.9303], ["O", 0.7577, 0.011, 0.8367], ["N", 0.9745, 0.4736, 0.9578], ["N", 0.7645, 0.352, 0.7871], ["O", 0.5722, 0.0245, 0.799], ["Hf", 0.4847, 0.1347, 0.9306], ["O", 0.838, 0.6727, 0.7873], ["Hf", 0.3208, 0.7773, 0.8835], ["Y", 0.6673, 0.0363, 0.6942], ["O", 0.0149, 0.6898, 0.8411], ["O", 0.8233, 0.2543, 0.8558], ["Hf", 0.0031, 0.3683, 0.6939], ["O", 0.4281, 0.4221, 0.8475], ["Hf", 0.83, 0.2979, 0.9363], ["Y", 0.0435, 0.1688, 0.929], ["O", 0.315, 0.1863, 0.668], ["Y", 0.2005, 0.676, 0.8165], ["O", 0.6916, 0.7128, 0.8447], ["N", 0.2053, 0.9548, 0.7893], ["Hf", 0.7525, 0.0664, 0.8828], ["O", 0.6446, 0.4431, 0.7283], ["O", 0.0662, 0.2637, 0.7261], ["O", 0.5133, 0.9909, 0.9588], ["O", 0.2933, 0.6152, 0.8533], ["O", 0.9531, 0.9589, 0.787], ["O", 0.6435, 0.0859, 0.7402], ["O", 0.556, 0.8912, 0.8906], ["O", 0.1214, 0.5677, 0.7114], ["Y", 0.5655, 0.8889, 0.7625], ["Hf", 0.9715, 0.0901, 0.7533], ["Hf", 0.3089, 0.8421, 0.689], ["O", 0.3603, 0.6805, 0.962], ["O", 0.659, 0.367, 0.6696], ["O", 0.3278, 0.8726, 0.844], ["Y", 0.0895, 0.3894, 0.8643], ["N", 0.977, 0.7891, 0.9061], ["Hf", 0.0001, 0.6269, 0.9295], ["O", 0.6505, 0.3068, 0.9567], ["O", 0.8537, 0.1586, 0.9598], ["O", 0.6502, 0.7067, 0.72], ["O", 0.4619, 0.191, 0.7781], ["O", 0.1632, 0.3361, 0.9614], ["Hf", 0.6811, 0.6221, 0.7565], ["Hf", 0.294, 0.0892, 0.7476], ["O", 0.3325, 0.9435, 0.9093], ["O", 0.9595, 0.48, 0.665], ["Hf", 0.8631, 0.7062, 0.8662], ["Hf", 0.2467, 0.6602, 0.7457], ["O", 0.8166, 0.4635, 0.9075], ["Hf", 0.3045, 0.3918, 0.7577], ["O", 0.84, 0.9784, 0.9069], ["O", 0.8826, 0.7186, 0.7293], ["O", 0.81, 0.6366, 0.9567], ["N", 0.3193, 0.1114, 0.9562], ["O", 0.1279, 0.2206, 0.846], ["N", 0.683, 0.6453, 0.9025], ["Hf", 0.5231, 0.8358, 0.9381], ["O", 0.6642, 0.8386, 0.6719], ["Y", 0.5307, 0.3622, 0.8161], ["O", 0.8101, 0.979, 0.7258], ["Y", 0.8446, 0.5364, 0.6971], ["O", 0.8975, 0.193, 0.7826], ["N", 0.3211, 0.2768, 0.7243], ["O", 0.3428, 0.6872, 0.6676], ["Y", 0.4977, 0.6135, 0.8711], ["N", 0.6638, 0.1627, 0.9059], ["O", 0.4688, 0.1591, 0.7195], ["Hf", 0.6505, 0.2638, 0.7474], ["O", 0.8293, 0.6963, 0.6693], ["O", 0.6641, 0.7764, 0.7806], ["O", 0.5753, 0.197, 0.837], ["O", 0.1811, 0.4742, 0.7709], ["O", 0.6746, 0.8248, 0.9587], ["Hf", 0.1514, 0.1701, 0.6944], ["N", 0.7376, 0.4901, 0.8457], ["Hf", 0.3961, 0.0283, 0.8141], ["Hf", 0.1227, 0.0697, 0.8184], ["O", 0.3599, 0.7706, 0.782], ["O", 0.9451, 0.2638, 0.9032], ["O", 0.3991, 0.669, 0.9099], ["O", 0.187, 0.2003, 0.7793], ["O", 0.9594, 0.9016, 0.8423], ["Hf", 0.3186, 0.4929, 0.939], ["N", 0.2539, 0.3854, 0.8994], ["O", 0.2292, 0.8619, 0.733], ["O", 0.3187, 0.1427, 0.836], ["O", 0.1473, 0.8174, 0.6668], ["N", 0.8554, 0.3574, 0.7268], ["Hf", 0.1672, 0.9561, 0.9306], ["O", 0.164, 0.0933, 0.9011], ["O", 0.129, 0.7881, 0.9581], ["N", 0.4762, 0.9944, 0.6697], ["O", 0.9902, 0.0043, 0.6697], ["O", 0.012, 0.4524, 0.8195], ["Hf", 0.9671, 0.3999, 0.7671], ["Hf", 0.8815, 0.5401, 0.8133], ["Hf", 0.6802, 0.3188, 0.8751], ["O", 0.0015, 0.9704, 0.9562], ["Hf", 0.8541, 0.8486, 0.699], ["O", 0.482, 0.4972, 0.6715], ["Hf", 0.4842, 0.3199, 0.6939], ["Hf", 0.3075, 0.2612, 0.8772], ["O", 0.4413, 0.807, 0.7201], ["Hf", 0.0431, 0.8021, 0.7623], ["Hf", 0.7507, 0.1843, 0.8143]]}, "structure_after_r2scan": {"lattice_angstrom": [[9.567, 5.524, 0.0], [-9.567, 5.524, 0.0], [0.0, 0.0, 44.694]], "sites_fractional": [["Ga", 0.9981, 0.5067, 0.6254], ["Ga", 0.1635, 0.838, 0.6266], ["Ga", 0.9974, 0.0041, 0.6276], ["Ga", 0.1643, 0.3376, 0.6269], ["Ga", 0.3322, 0.6739, 0.6268], ["Ga", 0.3301, 0.1693, 0.6266], ["Ga", 0.4977, 0.5032, 0.6288], ["Ga", 0.6652, 0.8401, 0.6287], ["Ga", 0.4987, 0.0079, 0.6285], ["Ga", 0.6669, 0.3409, 0.6283], ["Ga", 0.8322, 0.6759, 0.6281], ["Ga", 0.8345, 0.1748, 0.6267], ["N", 0.1662, 0.6714, 0.6125], ["N", 0.3312, 0.0053, 0.6126], ["N", 0.1635, 0.1702, 0.6132], ["N", 0.3325, 0.5049, 0.6141], ["N", 0.5007, 0.8396, 0.6132], ["N", 0.4979, 0.3379, 0.6138], ["N", 0.6629, 0.6712, 0.6144], ["N", 0.8313, 0.0046, 0.6138], ["N", 0.6674, 0.1751, 0.6135], ["N", 0.8309, 0.5084, 0.6132], ["N", 0.9976, 0.8392, 0.6129], ["N", 0.0003, 0.3397, 0.6123], ["Ga", 0.167, 0.6674, 0.5692], ["Ga", 0.3335, 0.0007, 0.5695], ["Ga", 0.1661, 0.1667, 0.5696], ["Ga", 0.3335, 0.5007, 0.57], ["Ga", 0.5007, 0.8346, 0.5699], ["Ga", 0.5, 0.3341, 0.57], ["Ga", 0.6661, 0.6673, 0.5703], ["Ga", 0.8328, 0.0002, 0.5699], ["Ga", 0.6664, 0.1677, 0.57], ["Ga", 0.8325, 0.501, 0.5697], ["Ga", 0.9996, 0.8339, 0.5696], ["Ga", 0.0001, 0.3339, 0.5692], ["N", 0.0, 0.5, 0.5553], ["N", 0.1667, 0.8333, 0.5553], ["N", 0.0, 0.0, 0.5553], ["N", 0.1667, 0.3333, 0.5553], ["N", 0.3333, 0.6667, 0.5553], ["N", 0.3333, 0.1667, 0.5553], ["N", 0.5, 0.5, 0.5553], ["N", 0.6667, 0.8333, 0.5553], ["N", 0.5, 0.0, 0.5553], ["N", 0.6667, 0.3333, 0.5553], ["N", 0.8333, 0.6667, 0.5553], ["N", 0.8333, 0.1667, 0.5553], ["Ga", 0.0, 0.5, 0.5116], ["Ga", 0.1667, 0.8333, 0.5116], ["Ga", 0.0, 0.0, 0.5116], ["Ga", 0.1667, 0.3333, 0.5116], ["Ga", 0.3333, 0.6667, 0.5116], ["Ga", 0.3333, 0.1667, 0.5116], ["Ga", 0.5, 0.5, 0.5116], ["Ga", 0.6667, 0.8333, 0.5116], ["Ga", 0.5, 0.0, 0.5116], ["Ga", 0.6667, 0.3333, 0.5116], ["Ga", 0.8333, 0.6667, 0.5116], ["Ga", 0.8333, 0.1667, 0.5116], ["N", 0.1667, 0.6667, 0.4972], ["N", 0.3333, 1.0, 0.4972], ["N", 0.1667, 0.1667, 0.4972], ["N", 0.3333, 0.5, 0.4972], ["N", 0.5, 0.8333, 0.4972], ["N", 0.5, 0.3333, 0.4972], ["N", 0.6667, 0.6667, 0.4972], ["N", 0.8333, 1.0, 0.4972], ["N", 0.6667, 0.1667, 0.4972], ["N", 0.8333, 0.5, 0.4972], ["N", 0.0, 0.8333, 0.4972], ["N", 1.0, 0.3333, 0.4972], ["Ga", 0.1667, 0.6667, 0.4534], ["Ga", 0.3333, 1.0, 0.4534], ["Ga", 0.1667, 0.1667, 0.4534], ["Ga", 0.3333, 0.5, 0.4534], ["Ga", 0.5, 0.8333, 0.4534], ["Ga", 0.5, 0.3333, 0.4534], ["Ga", 0.6667, 0.6667, 0.4534], ["Ga", 0.8333, 1.0, 0.4534], ["Ga", 0.6667, 0.1667, 0.4534], ["Ga", 0.8333, 0.5, 0.4534], ["Ga", 0.0, 0.8333, 0.4534], ["Ga", 1.0, 0.3333, 0.4534], ["N", 0.0, 0.5, 0.4391], ["N", 0.1667, 0.8333, 0.4391], ["N", 0.0, 0.0, 0.4391], ["N", 0.1667, 0.3333, 0.4391], ["N", 0.3333, 0.6667, 0.4391], ["N", 0.3333, 0.1667, 0.4391], ["N", 0.5, 0.5, 0.4391], ["N", 0.6667, 0.8333, 0.4391], ["N", 0.5, 0.0, 0.4391], ["N", 0.6667, 0.3333, 0.4391], ["N", 0.8333, 0.6667, 0.4391], ["N", 0.8333, 0.1667, 0.4391], ["Ga", 0.0, 0.5, 0.3953], ["Ga", 0.1667, 0.8333, 0.3953], ["Ga", 0.0, 0.0, 0.3953], ["Ga", 0.1667, 0.3333, 0.3953], ["Ga", 0.3333, 0.6667, 0.3953], ["Ga", 0.3333, 0.1667, 0.3953], ["Ga", 0.5, 0.5, 0.3953], ["Ga", 0.6667, 0.8333, 0.3953], ["Ga", 0.5, 0.0, 0.3953], ["Ga", 0.6667, 0.3333, 0.3953], ["Ga", 0.8333, 0.6667, 0.3953], ["Ga", 0.8333, 0.1667, 0.3953], ["N", 0.1667, 0.6667, 0.381], ["N", 0.3333, 1.0, 0.381], ["N", 0.1667, 0.1667, 0.381], ["N", 0.3333, 0.5, 0.381], ["N", 0.5, 0.8333, 0.381], ["N", 0.5, 0.3333, 0.381], ["N", 0.6667, 0.6667, 0.381], ["N", 0.8333, 1.0, 0.381], ["N", 0.6667, 0.1667, 0.381], ["N", 0.8333, 0.5, 0.381], ["N", 0.0, 0.8333, 0.381], ["N", 1.0, 0.3333, 0.381], ["H", 0.3333, 1.0, 0.3582], ["H", 0.1667, 0.1667, 0.3582], ["H", 0.3333, 0.5, 0.3582], ["H", 0.5, 0.8333, 0.3582], ["H", 0.6667, 0.6667, 0.3582], ["H", 0.6667, 0.1667, 0.3582], ["H", 0.8333, 0.5, 0.3582], ["H", 0.0, 0.8333, 0.3582], ["H", 1.0, 0.3333, 0.3582], ["Ga", 0.001, 0.4922, 0.9991], ["Ga", 0.1662, 0.8236, 0.9996], ["Ga", 0.0043, 0.9933, 0.9991], ["Ga", 0.1669, 0.3299, 0.0026], ["Ga", 0.3379, 0.6667, 0.003], ["Ga", 0.3338, 0.1579, 0.9967], ["Ga", 0.4991, 0.4933, 0.9984], ["Ga", 0.6715, 0.8282, 0.0017], ["Ga", 0.5025, 0.9969, 0.0013], ["Ga", 0.6663, 0.3276, 0.0002], ["Ga", 0.8324, 0.6576, 0.9995], ["Ga", 0.8391, 0.1616, 0.0011], ["N", 0.1671, 0.6602, 0.0147], ["N", 0.3327, 0.9911, 0.0142], ["N", 0.1687, 0.1608, 0.0135], ["N", 0.3363, 0.4975, 0.0151], ["N", 0.5074, 0.8335, 0.0155], ["N", 0.4987, 0.326, 0.0135], ["N", 0.6671, 0.6597, 0.0141], ["N", 0.8387, 0.9944, 0.0143], ["N", 0.6705, 0.1634, 0.0143], ["N", 0.8328, 0.4938, 0.0142], ["N", 0.9994, 0.8257, 0.0137], ["N", 0.0011, 0.3289, 0.0159], ["Ga", 0.166, 0.6659, 0.0581], ["Ga", 0.3329, 0.9991, 0.0576], ["Ga", 0.1673, 0.1653, 0.0575], ["Ga", 0.3343, 0.4996, 0.0584], ["Ga", 0.5013, 0.8341, 0.0588], ["Ga", 0.4993, 0.3321, 0.0573], ["Ga", 0.6665, 0.665, 0.0578], ["Ga", 0.8346, 0.9996, 0.0581], ["Ga", 0.6674, 0.1668, 0.058], ["Ga", 0.8332, 0.4993, 0.0578], ["Ga", 0.9997, 0.8323, 0.0576], ["Ga", 0.0002, 0.3335, 0.0586], ["N", 0.0, 0.5, 0.0724], ["N", 0.1667, 0.8333, 0.0724], ["N", 0.0, 0.0, 0.0724], ["N", 0.1667, 0.3333, 0.0724], ["N", 0.3333, 0.6667, 0.0724], ["N", 0.3333, 0.1667, 0.0724], ["N", 0.5, 0.5, 0.0724], ["N", 0.6667, 0.8333, 0.0724], ["N", 0.5, 0.0, 0.0724], ["N", 0.6667, 0.3333, 0.0724], ["N", 0.8333, 0.6667, 0.0724], ["N", 0.8333, 0.1667, 0.0724], ["Ga", 0.0, 0.5, 0.1162], ["Ga", 0.1667, 0.8333, 0.1162], ["Ga", 0.0, 0.0, 0.1162], ["Ga", 0.1667, 0.3333, 0.1162], ["Ga", 0.3333, 0.6667, 0.1162], ["Ga", 0.3333, 0.1667, 0.1162], ["Ga", 0.5, 0.5, 0.1162], ["Ga", 0.6667, 0.8333, 0.1162], ["Ga", 0.5, 0.0, 0.1162], ["Ga", 0.6667, 0.3333, 0.1162], ["Ga", 0.8333, 0.6667, 0.1162], ["Ga", 0.8333, 0.1667, 0.1162], ["N", 0.1667, 0.6667, 0.1305], ["N", 0.3333, 1.0, 0.1305], ["N", 0.1667, 0.1667, 0.1305], ["N", 0.3333, 0.5, 0.1305], ["N", 0.5, 0.8333, 0.1305], ["N", 0.5, 0.3333, 0.1305], ["N", 0.6667, 0.6667, 0.1305], ["N", 0.8333, 1.0, 0.1305], ["N", 0.6667, 0.1667, 0.1305], ["N", 0.8333, 0.5, 0.1305], ["N", 0.0, 0.8333, 0.1305], ["N", 1.0, 0.3333, 0.1305], ["Ga", 0.1667, 0.6667, 0.1743], ["Ga", 0.3333, 1.0, 0.1743], ["Ga", 0.1667, 0.1667, 0.1743], ["Ga", 0.3333, 0.5, 0.1743], ["Ga", 0.5, 0.8333, 0.1743], ["Ga", 0.5, 0.3333, 0.1743], ["Ga", 0.6667, 0.6667, 0.1743], ["Ga", 0.8333, 1.0, 0.1743], ["Ga", 0.6667, 0.1667, 0.1743], ["Ga", 0.8333, 0.5, 0.1743], ["Ga", 0.0, 0.8333, 0.1743], ["Ga", 1.0, 0.3333, 0.1743], ["N", 0.0, 0.5, 0.1887], ["N", 0.1667, 0.8333, 0.1887], ["N", 0.0, 0.0, 0.1887], ["N", 0.1667, 0.3333, 0.1887], ["N", 0.3333, 0.6667, 0.1887], ["N", 0.3333, 0.1667, 0.1887], ["N", 0.5, 0.5, 0.1887], ["N", 0.6667, 0.8333, 0.1887], ["N", 0.5, 0.0, 0.1887], ["N", 0.6667, 0.3333, 0.1887], ["N", 0.8333, 0.6667, 0.1887], ["N", 0.8333, 0.1667, 0.1887], ["Ga", 0.0, 0.5, 0.2324], ["Ga", 0.1667, 0.8333, 0.2324], ["Ga", 0.0, 0.0, 0.2324], ["Ga", 0.1667, 0.3333, 0.2324], ["Ga", 0.3333, 0.6667, 0.2324], ["Ga", 0.3333, 0.1667, 0.2324], ["Ga", 0.5, 0.5, 0.2324], ["Ga", 0.6667, 0.8333, 0.2324], ["Ga", 0.5, 0.0, 0.2324], ["Ga", 0.6667, 0.3333, 0.2324], ["Ga", 0.8333, 0.6667, 0.2324], ["Ga", 0.8333, 0.1667, 0.2324], ["N", 0.1667, 0.6667, 0.2468], ["N", 0.3333, 1.0, 0.2468], ["N", 0.1667, 0.1667, 0.2468], ["N", 0.3333, 0.5, 0.2468], ["N", 0.5, 0.8333, 0.2468], ["N", 0.5, 0.3333, 0.2468], ["N", 0.6667, 0.6667, 0.2468], ["N", 0.8333, 1.0, 0.2468], ["N", 0.6667, 0.1667, 0.2468], ["N", 0.8333, 0.5, 0.2468], ["N", 0.0, 0.8333, 0.2468], ["N", 1.0, 0.3333, 0.2468], ["H", 0.3333, 1.0, 0.2696], ["H", 0.1667, 0.1667, 0.2696], ["H", 0.3333, 0.5, 0.2696], ["H", 0.5, 0.8333, 0.2696], ["H", 0.6667, 0.6667, 0.2696], ["H", 0.6667, 0.1667, 0.2696], ["H", 0.8333, 0.5, 0.2696], ["H", 0.0, 0.8333, 0.2696], ["H", 1.0, 0.3333, 0.2696], ["O", 0.3761, 0.5697, 0.7299], ["Hf", 0.8023, 0.8732, 0.8177], ["O", 0.8478, 0.1918, 0.668], ["O", 0.1453, 0.3264, 0.6684], ["O", 0.1469, 0.6385, 0.899], ["N", 0.5183, 0.3054, 0.9], ["O", 0.5161, 0.4921, 0.7777], ["Hf", 0.8325, 0.8123, 0.9292], ["N", 0.0901, 0.0144, 0.7285], ["Hf", 0.4931, 0.67, 0.6938], ["N", 0.0674, 0.6309, 0.7731], ["N", 0.4914, 0.4871, 0.9561], ["Hf", 0.6392, 0.4835, 0.9305], ["O", 0.7674, 0.0157, 0.8361], ["N", 0.9831, 0.4789, 0.958], ["N", 0.7824, 0.3615, 0.7857], ["O", 0.5825, 0.0325, 0.799], ["Hf", 0.4953, 0.1407, 0.9304], ["O", 0.8557, 0.6817, 0.787], ["Hf", 0.3339, 0.7844, 0.8833], ["Y", 0.678, 0.0457, 0.6956], ["O", 0.0316, 0.7024, 0.8406], ["O", 0.833, 0.2585, 0.8555], ["Hf", 0.9994, 0.36, 0.6923], ["O", 0.441, 0.4281, 0.8481], ["Hf", 0.84, 0.3024, 0.9364], ["Y", 0.0549, 0.1748, 0.9287], ["O", 0.3215, 0.1927, 0.6682], ["Y", 0.218, 0.6797, 0.8166], ["O", 0.7056, 0.7181, 0.8448], ["N", 0.221, 0.9631, 0.7886], ["Hf", 0.7645, 0.0732, 0.8824], ["O", 0.6498, 0.4474, 0.7283], ["O", 0.0608, 0.258, 0.7242], ["O", 0.5228, 0.9953, 0.9594], ["O", 0.3099, 0.623, 0.854], ["O", 0.9681, 0.9755, 0.7884], ["O", 0.639, 0.0858, 0.7407], ["O", 0.5671, 0.8967, 0.8906], ["O", 0.1032, 0.5262, 0.7204], ["Y", 0.5797, 0.895, 0.7629], ["Hf", 0.979, 0.0953, 0.7536], ["Hf", 0.3269, 0.8604, 0.6889], ["O", 0.3712, 0.6871, 0.9623], ["O", 0.6622, 0.3735, 0.6691], ["O", 0.3433, 0.8794, 0.8436], ["Y", 0.1029, 0.3983, 0.8648], ["N", 0.9873, 0.7942, 0.9065], ["Hf", 0.0108, 0.6317, 0.9293], ["O", 0.6588, 0.3099, 0.9572], ["O", 0.8621, 0.1643, 0.9603], ["O", 0.6621, 0.7115, 0.7196], ["O", 0.4743, 0.2072, 0.7797], ["O", 0.1716, 0.3425, 0.9615], ["Hf", 0.6982, 0.6329, 0.7569], ["Hf", 0.3002, 0.1131, 0.7508], ["O", 0.3431, 0.9491, 0.9097], ["O", 0.9814, 0.498, 0.6663], ["Hf", 0.8813, 0.7144, 0.8656], ["Hf", 0.2594, 0.6693, 0.7454], ["O", 0.8279, 0.4685, 0.908], ["Hf", 0.3226, 0.4109, 0.7592], ["O", 0.8496, 0.9847, 0.9073], ["O", 0.8946, 0.7224, 0.729], ["O", 0.8166, 0.6421, 0.9571], ["N", 0.3285, 0.1164, 0.9561], ["O", 0.138, 0.2283, 0.8459], ["N", 0.6902, 0.651, 0.9033], ["Hf", 0.5332, 0.8428, 0.9379], ["O", 0.6701, 0.8452, 0.6717], ["Y", 0.5517, 0.3797, 0.8166], ["O", 0.8156, 0.9806, 0.727], ["Y", 0.8446, 0.5357, 0.6969], ["O", 0.9096, 0.2043, 0.7809], ["N", 0.3274, 0.2939, 0.7244], ["O", 0.346, 0.695, 0.6687], ["Y", 0.5105, 0.6216, 0.8712], ["N", 0.6738, 0.1668, 0.906], ["O", 0.4635, 0.1618, 0.7208], ["Hf", 0.6533, 0.2669, 0.7479], ["O", 0.8375, 0.7023, 0.6694], ["O", 0.6845, 0.7877, 0.7803], ["O", 0.5902, 0.2094, 0.8364], ["O", 0.191, 0.4754, 0.7724], ["O", 0.6822, 0.8299, 0.959], ["Hf", 0.1583, 0.176, 0.6945], ["N", 0.7563, 0.4989, 0.8457], ["Hf", 0.4092, 0.0396, 0.8149], ["Hf", 0.1354, 0.0799, 0.8196], ["O", 0.3758, 0.7625, 0.7816], ["O", 0.9546, 0.2684, 0.9034], ["O", 0.409, 0.6746, 0.9102], ["O", 0.2068, 0.211, 0.7791], ["O", 0.974, 0.911, 0.8429], ["Hf", 0.3285, 0.4989, 0.9391], ["N", 0.2653, 0.3898, 0.8999], ["O", 0.2257, 0.8374, 0.7318], ["O", 0.3274, 0.1447, 0.8381], ["O", 0.164, 0.8316, 0.6669], ["N", 0.8421, 0.3436, 0.7234], ["Hf", 0.1767, 0.9611, 0.9303], ["O", 0.1742, 0.0987, 0.9009], ["O", 0.1365, 0.7929, 0.9583], ["N", 0.4934, 0.0125, 0.6697], ["O", 0.9957, 0.0099, 0.6697], ["O", 0.0303, 0.4644, 0.8229], ["Hf", 0.9802, 0.4089, 0.7613], ["Hf", 0.9028, 0.5465, 0.8129], ["Hf", 0.6954, 0.3267, 0.8748], ["O", 0.0106, 0.9767, 0.9564], ["Hf", 0.866, 0.8543, 0.6997], ["O", 0.4876, 0.5052, 0.6716], ["Hf", 0.4889, 0.3255, 0.6949], ["Hf", 0.3232, 0.2673, 0.8779], ["O", 0.4564, 0.8193, 0.7193], ["Hf", 0.0597, 0.8052, 0.7617], ["Hf", 0.764, 0.193, 0.8134]]}, "definitions": "The barrier for holes is the channel's valence edge less the insulator's, and that for electrons is the insulator's conduction edge less the channel's. By our own rule, the glass's valence edge passes over one filled level for every 20 anions, which in oxides usually puts it 0.2 to 0.7 eV under the highest, and with nitrogen can put it further. Its conduction edge passes over up to as many empty levels that are spread over fewer than ten atoms.", "run_times": ["r²SCAN and HSE06 on the channel's crystal (4 atoms): 11 s on 16 vCPUs (Intel Xeon).", "melt, quench and vibrations of the glass with PET-MAD, 6 runs (101 atoms): 1,137 to 1,659 s each on 4 vCPUs (AMD EPYC, Intel Xeon).", "r²SCAN relaxation of the glass in the DFT code, 6 runs (101 atoms): 248 to 1,466 s each on 16 vCPUs (Intel Xeon).", "levels of the glass in the DFT code, once with HSE06 and twice with dielectric-dependent PBE0, 6 runs (101 atoms): 626 to 1,851 s each on 16 vCPUs (Intel Xeon).", "melt and quench of the insulator on the channel with PET-MAD, 10 runs (285 atoms): 1,179 to 1,441 s each on 16 vCPUs (AMD EPYC, Intel Xeon).", "r²SCAN relaxation of the stack in the DFT code, 10 runs (375 atoms): 516 to 1,378 s each on 16 vCPUs (Intel Xeon)."]}